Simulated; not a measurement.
{"formula": "Cu9SbAs2S12", "space_group": "I-42m", "property": "effective masses", "method": {"name": "HSE06 with spin–orbit coupling and without phonons, as the bare bands' conductivity masses, averaged over each edge's carriers at 300 K", "program": "dft"}, "notes": ["The calculated cell is nearly 3 copies of a smaller one. That folds the bands, so the next band can be the same one, brought from another wavevector.", "The remaining notes are on the crystal's structure and ground state.", "r²SCAN puts Cu's and Ag's filled d levels too high, so such a compound's gap is typically 0.6 to 1.1 eV too narrow, and can close."], "caution": "Some of these results are doubtful; see the notes after them.", "structure": {"cell": {"a": 5.295, "c": 31.734}, "sites": [["Cu", "2a", 0, 0, 0], ["Cu", "4d", 0, 0.5, 0.25], ["Cu", "4e", 0, 0, 0.3316], ["Cu", "8h", 0, 0.5, 0.0864], ["Sb", "2b", 0, 0, 0.5], ["As", "4e", 0, 0, 0.1679], ["S", "8i", 0.2394, 0.2394, 0.0452], ["S", "8i", 0.2461, 0.2461, 0.2094], ["S", "8i", 0.2514, 0.2514, 0.3732]], "relaxed_in": "r²SCAN", "starting_structure": "a calculated one from the Materials Project"}, "values": {"electron_mass_mₑ": 0.52, "electron_mass_in_the_lightest_direction_mₑ": 0.41, "electron_mass_in_the_heaviest_direction_mₑ": 1.1, "electron_density_of_states_mass_mₑ": 0.74, "effective_density_of_conduction_states_at_300_K_per_cm3": 1.6e+19, "hole_mass_mₑ": 0.69, "hole_mass_in_the_lightest_direction_mₑ": 0.66, "hole_mass_in_the_heaviest_direction_mₑ": 0.71, "hole_density_of_states_mass_mₑ": 1.3, "effective_density_of_valence_states_at_300_K_per_cm3": 3.9e+19}, "ground_state": {"method": "r²SCAN", "program": "dft", "energy_above_hull_meV_per_atom": 22, "magnetic_order": "none"}, "notes_on_the_results": {"notes": ["Electrons at 300 K, from the DFT code's levels in HSE06, with spin–orbit coupling. The sums are on a k-mesh of 20,736 points, calculated only where there are carriers. HSE06's levels were found at 215 distinct points, and give a gap of 0.62 eV.", "Over all their valleys, the conductivity mass is 0.41 mₑ in the ab plane and 1.08 along c, with a harmonic mean of 0.52. The density-of-states mass is 0.74 mₑ, and so the complexity factor is 1.7, which is that mass over the conductivity mass's harmonic mean in all three directions, both unrounded, to the power 3/2. Among the calculated states within 0.1 eV of the edge and the valleys within 0.2 eV, the next band lies at least 0.04 eV higher at the same wavevector. At the centre of the edge's valley, the two are 0.15 eV apart.", "HSE06 can misplace one valley against another by 0.1 eV. The assured values, the least that such an error leaves, are 0.61 mₑ for the density-of-states mass and 1.7 for the complexity factor, with no valley beyond 0.2 eV moved towards the edge. Within such an error, in any valley, the conductivity mass is about 0.41 to 0.52 mₑ as the harmonic mean, 0.35 to 0.41 in the lightest direction and 0.64 to 1.10 in the heaviest.", "By our limits, HSE06 was made self-consistent on a thinned k-mesh here. In our tests such a mesh left light masses up to 7% off where the direct gap was under 0.8 eV.", "Holes at 300 K, from the DFT code's levels in HSE06, with spin–orbit coupling. The sums are on a k-mesh of 6,400 points, calculated only where there are carriers. HSE06's levels were found at 192 distinct points, and give a gap of 0.62 eV.", "Over all their valleys, the conductivity mass is 0.71 mₑ in the ab plane and 0.66 along c, with a harmonic mean of 0.69. The density-of-states mass is 1.34 mₑ, and so the complexity factor is 2.7, which is that mass over the conductivity mass's harmonic mean in all three directions, both unrounded, to the power 3/2. Somewhere among the calculated states within 0.1 eV of the edge, the band comes within 0.015 eV of the next."], "on_the_method": {"known_error": "We have no test on so narrow a gap, and in our tests on 15 crystals without moments and with gaps over 1 eV, HSE06's electron masses were typically 10% from the measured ones, while holes' are less sure."}}, "run_times": {"this_property": ["HSE06 single point with band energies, 2 runs (24 atoms, 49 k-points, bands at 3 k-points): 1.8 to 2.0 min each on 16 vCPUs (AMD EPYC).", "HSE06 single point (24 atoms, 49 k-points): 3.5 min on 16 vCPUs (AMD EPYC).", "r²SCAN single point with band energies, 2 runs (24 atoms, 25 k-points, bands at 24 k-points): 25 to 29 s each on 16 vCPUs (AMD EPYC).", "HSE06+SOC single point with band energies, 65 runs (24 atoms, 25 k-points): from 15 min (bands at 2 k-points) to 82 min (bands at 8 k-points) on 8 vCPUs, summing to 43 h.", "Together these used 346 vCPU-hours."]}}